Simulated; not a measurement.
{"formula": "Nb3SBr6Cl", "space_group": "P3m1", "property": "band gap", "method": {"name": "HSE06, without phonons or spin–orbit coupling, but for the values that name the coupling", "program": "dft", "known_error": "We have no test on such crystals, and in our tests on other compounds of early transition metals HSE06 was usually wider than the measured gap, mostly an edge of absorption, by 0.4 to 1.0 eV."}, "values": {"band_gap_eV": 1.61, "gap_type": "direct", "valence_top_at": "M", "conduction_bottom_at": "M", "least_direct_gap_eV": 1.61, "band_gap_with_spin_orbit_eV": 1.61}, "structure": {"cell": {"a": 7.053, "c": 6.333}, "sites": [["Nb", "3d", 0.1361, 0.8639, 0], ["S", "1a", 0, 0, 0.2709], ["Br", "3d", 0.5021, 0.4979, 0.231], ["Br", "3d", 0.83, 0.17, 0.7319], ["Cl", "1b", "1/3", "2/3", 0.8035]], "relaxed_in": "r²SCAN+rVV10", "starting_structure": "a calculated one, made by putting other elements into a structure from the Materials Project or the Crystallography Open Database and relaxing it with the learned potential PET-OMat"}, "ground_state": {"method": "r²SCAN+rVV10", "program": "dft", "energy_above_hull_meV_per_atom": 7, "band_gap_eV": 0.96, "magnetic_order": "none"}, "notes_on_the_results": {"notes": ["Spin–orbit coupling doesn't change the gap in r²SCAN on this structure, and so is taken not to change HSE06's."]}, "run_times": {"this_property": ["HSE06 single point with band energies (11 atoms, 80 k-points, bands at 5 k-points): 46 s on 16 vCPUs (AMD EPYC).", "r²SCAN single point, 2 runs (11 atoms): 8 s (48 k-points) and 14 s (162 k-points) on 4 vCPUs (Intel Xeon).", "r²SCAN single point with band energies, 2 runs (11 atoms, 5×5×5 k-mesh): 23 s (bands at 29 k-points) and 38 s (bands at 75 k-points) on 4 vCPUs (Intel Xeon 6975P-C).", "r²SCAN+SOC single point with band energies (11 atoms, 80 k-points, with a search for the band edges over many further k-points): 22 s on 16 vCPUs (AMD EPYC).", "Together these used 24 vCPU-minutes.", "Of these, the runs added for a study of the band edges with spin–orbit coupling (methods run: r²SCAN, r²SCAN+SOC) used 11 vCPU-minutes.", "A calculation may also rest on runs that weren't added for it."]}}